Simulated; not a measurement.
{"formula": "MgCrF5", "space_group": "P2_1/c", "property": "magnetocrystalline anisotropy and orbital moments", "method": {"name": "r²SCAN with spin–orbit coupling, in the projected form, by second variation, without the spins' canting", "program": "dft", "known_error": "On insulators with first-row d³ or high-spin d⁵ ions in our tests, it missed the measured anisotropy by up to 0.35 meV per magnetic atom. On eight of those in the DFT code, second variation missed by up to 0.13 meV, which was half of that crystal's measured value, and gave the wrong sign for one with a tiny anisotropy. r²SCAN has no unique form for spins that can tilt. On 60 random magnets with small cells, in the DFT code but with older PAW data and coarser k-meshes, the spin–orbit part in its multicollinear form, which we trust less, differed from the projected form's by a median of 21%, and had the other sign for 6."}, "notes": ["These values belong to the calculated collinear order, which may well not be the real one, and another order would have others.", "The anisotropy is for 0 K, and includes the dipolar energy. We haven't tested the orbital moments against measurements.", "An element's sites are numbered as they come in the structure.", "The remaining notes are on the crystal's structure and ground state.", "In our tests on five chlorides and bromides, the gap in r²SCAN with a U was up to 1.5 eV too narrow. We have tested no fluoride, whose gap may be several eV too narrow.", "r²SCAN+U can choose the wrong magnetic order, or give one to a crystal that really has none."], "caution": "Some of these results are doubtful; see the notes after them.", "values": {"anisotropy_constant_MJ_per_m3": 0.042, "anisotropy_energy_meV_per_magnetic_atom": 0.022, "easy_axis": "[−0.16 0 1]", "hard_axis": "b", "direction_is_clear_of_the_known_error": false, "spin_magnetisation_T": 0.42, "orbital_moments_μB": {"spins along [−0.16 0 1]": {"Cr": -0.024}, "spins along [1 0 0.29]": {"Cr": -0.027}}}, "structure": {"cell": {"a": 5.025, "b": 9.589, "c": 7.275, "beta": 109.16}, "sites": [["Mg", "4e", 0.0214, 0.0099, 0.2287], ["Cr", "4e", 0.399, 0.2425, 0.6233], ["F", "4e", 0.0931, 0.1174, 0.5986], ["F", "4e", 0.1467, 0.1068, 0.0114], ["F", "4e", 0.2857, 0.6402, 0.3391], ["F", "4e", 0.3582, 0.1821, 0.3615], ["F", "4e", 0.3649, 0.593, 0.7719]], "relaxed_in": "r²SCAN+U (U = 1 eV on Cr)", "starting_structure": "a guess, made by putting other elements into a known structure and scaling its cell"}, "ground_state": {"method": "r²SCAN+U", "program": "dft", "energy_above_hull_meV_per_atom": 55, "magnetic_order": "ferromagnetic", "kind_of_order_is_decided_in_this_method": false}, "notes_on_the_results": {"notes": ["Spin–orbit coupling is added to the collinear state by second variation. In r²SCAN the spin moments within atomic spheres are Cr 2.35, F5 0.03 μB. This calculation leaves out the U, so its moments and gap differ from the ground state's. Without spin–orbit coupling, and on a rough k-mesh, the gap is about 2.8 eV.", "The easiest direction comes out as [−0.16 0 1]. Spins along [1 0 0.29] cost 0.0217 meV per magnetic atom more, and along b, the hardest, 0.0431. The barrier between the first two is K = 0.042 MJ/m³. K is less than semilocal functionals usually miss by in an insulator, so which direction is easier isn't settled.", "In meV per magnetic atom, the energy along [1 0 0.29] less that along [−0.16 0 1] is made of +0.0073 from spin–orbit coupling in second variation and +0.0144 from the dipolar fields between the atoms (without a sample's shape). Half the change in each element's spin–orbit energy is Mg +0.0000, Cr +0.0035, F +0.0034. That splits what two elements cause together equally between them, and would add up to the first part if second order were exact.", "Orbital moments are means over a site's atoms, projected on orthogonalised (Löwdin) atomic orbitals, in second variation, and positive where parallel to the atom's spin.", "The anisotropy field 2|K|/M would be 0.250 T and the hardness 0.54, but no field, magnetic hardness or energy product is given as a value, since K's sign isn't settled.", "The dipolar part is summed over the spin density of the run without spin–orbit coupling. It leaves out each atom's field on itself, taking an atom to be all the points that lie nearest to it. With touching spheres as the atoms, it would be +0.0175 meV per magnetic atom, in place of +0.0144.", "In its projected form, r²SCAN sees the spin density only along the direction that is being tested, so a tilt of the spins away from that direction has no exchange field. Symmetry lets the spins cant when they lie along some of these directions. The projected form leaves out the energy of that canting, which can exceed the whole anisotropy, and reverse its sign. Second variation in the multicollinear form, which includes canting but can also give an ion a false anisotropy, above all one of spin ½, would make the whole energy along [1 0 0.29] less that along [−0.16 0 1] +0.0390 meV per magnetic atom, in place of +0.0217.", "The finest k-mesh has 360 points, with a smearing of 0.05 eV. The directions are compared by their free energies at that smearing. The PAW data and the cutoff, of 627 eV, are the defaults of the DFT code.", "The remaining notes are on the crystal's structure and ground state.", "Another structure of this formula, one built by analogy with a form of BaCrF₅, in space group P2_12_12_1, lies 12 meV per atom below the crystal.", "The magnetic order is undecided, since the lowest states are too close to rank with confidence.", "The gap depends on the order: in r²SCAN+U and on the same k-points, another state, with opposed spins and no net moment, has a gap that is 0.10 eV wider."]}, "run_times": {"this_property": ["r²SCAN single point (28 atoms, 45 k-points, spin-polarised): 29 s on 4 vCPUs (AMD EPYC).", "NumPy and SciPy, dipolar sum over the spin density: 19 s on 4 vCPUs (AMD EPYC).", "r²SCAN single point with force-theorem magnetic anisotropy, continued from the converged state, 2 runs (28 atoms, 45 k-points, 360-point k-mesh for the non-self-consistent bands, spin-polarised): 4.6 to 5.8 min each on 4 vCPUs (AMD EPYC).", "Together these used 45 vCPU-minutes."]}}